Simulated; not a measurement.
{"formula": "CaNiGe", "space_group": "P4/nmm", "property": "optical response and colour of a metal", "method": {"name": "r²SCAN", "program": "dft", "known_error": "In our tests on 21 metals, its reflectance near 633 nm missed the measured one by 4 percentage points in the median, but by 19 to 28 in copper, TiN and AuAl₂, and in an earlier test by 38 in VN."}, "notes": ["The spectrum is that of independent particles, without local fields or spin–orbit coupling. The free electrons' damping isn't calculated, but taken as 0.1 eV. The transitions between bands are smeared by 0.1 eV, and their lifetimes, which would smooth peaks and dips, are left out.", "A reflectance is a flat surface's at normal incidence, and the colour is that of its mirror reflection in daylight. They and ε are means over polarisations. The film is free-standing and has that mean ε, and the sunlight is AM1.5G. The sphere is far smaller than the wavelength, and a value for a range is a mean over photon energy. The dip is the lowest clear local minimum from 390 to 750 nm, and its place is only rough.", "The lowest plasmon is taken as the first energy at which ε₁ rises through zero with an ε₂ under 2, or under 5 if that zero is sharp. The strongest peak of energy loss can lie far higher. Over 8 eV ε₁ often grazes zero, so the plasmon can be many eV wide, and another zero could have counted. Its energy hasn't been tested against measurement.", "The remaining notes are on the crystal's structure and ground state.", "A real form can lie above another if it is made at high pressure or temperature. DFT can also misrank two forms, as r²SCAN puts rutile above anatase, and hcp Co above bcc."], "values": {"unscreened_plasma_energy_of_free_electrons_eV": 4.2, "least_unscreened_plasma_energy_over_polarisations_eV": 2.74, "polarisation_of_plasmon_and_onset": "across c", "lowest_plasmon_eV": 14.16, "interband_onset_eV": null, "reflectance_percent": {"450 nm": 36, "550 nm": 50, "633 nm": 46, "650 nm": 46}, "permittivity_at_633_nm": {"ε1": 0.48, "ε2": 13}, "dip_in_reflectance": {"wavelength_nm": 440, "reflectance_percent": 36}, "interband_ε2": {"0.5 eV": 59, "0.75 eV": 21, "1 eV": 7.0, "1.25 eV": 7.6, "1.5 eV": 12, "2 eV": 13, "3 eV": 7.4, "5 eV": 6.3}, "colour_CIELAB": {"L*": 75, "a*": -7, "b*": 11, "C*": 13}, "sunlight_absorbed_by_an_opaque_piece_percent": 48, "daylight_through_a_10_nm_film_percent": 35, "width_of_hyperbolic_range_eV": 0.0, "absorption_of_a_small_sphere_in_water_um2_per_um3": {"400 to 700 nm": 23, "700 to 1350 nm": 9.9}, "mean_interband_ε2_from_800_to_2500_nm": 17}, "structure": {"origin_choice": 2, "cell": {"a": 4.161, "c": 6.606}, "sites": [["Ca", "2c", 0.25, 0.25, 0.3202], ["Ni", "2a", 0.75, 0.25, 0], ["Ge", "2c", 0.25, 0.25, 0.816]], "relaxed_in": "r²SCAN", "starting_structure": "a calculated one from the Materials Project"}, "ground_state": {"method": "r²SCAN", "program": "dft", "energy_above_hull_meV_per_atom": 22, "magnetic_order": "none"}, "notes_on_the_results": {"notes": ["The free electrons' plasma energy is 4.20 eV (4.8 across c and 2.7 along c). The plasmon is given for light polarised across c, where the crystal conducts best. That polarisation's ε₁ first rises through zero at 1.41 eV, but with an ε₂ of 7.1 that is too damped to count as a plasmon. The lowest zero that is sharp, or has little loss, is the plasmon at 14.16 eV.", "Up to 8 eV, the mean ε₂ of the transitions between bands has local peaks of 16 at 1.7 eV, 7.1 at 4.5 eV and 7.5 at 6.8 eV. For light polarised across c, the ε₂ of the transitions between bands is already over 1 at 0.3 eV, the lowest energy that is looked at, so no onset is given. A clear window, in which it stays under 1 just above the plasmon, is looked for only where the plasmon lies under 5 eV.", "At 633 nm, depending on the polarisation, it reflects 47% across c and 42% along c, a contrast of 5 points.", "Between 0.5 and 5 eV, a small sphere of it in water absorbs with its most prominent peak at 3.56 eV, where its cross-section for each volume is 51 μm² per μm³ and ε is −1.3 + 4.7i for the polarisation that absorbs most. The sphere's plasmon needs ε₁ near −3.5 and a small ε₂.", "From 4.56 eV to 6.24 eV, ε₁ is negative for one polarisation and positive for another, and that is the widest of several such stretches. But to count as hyperbolic it has to be larger in size than ε₂ in both, and no such range is 0.05 eV wide. Within that stretch it comes nearest at 4.93 eV, where ε is 1.4 + 5.9i across c and −1.8 + 7.9i along c.", "The remaining notes are on the crystal's structure and ground state.", "The crystal lies 22 meV per atom above another structure of this formula, one from Alexandria in space group P2_1/c."]}, "run_times": {"this_property": ["r²SCAN single point with independent-particle optics (6 atoms, 512 k-points, 54 empty bands): 1.8 min on 4 vCPUs (AMD EPYC)."]}}